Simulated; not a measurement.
{"formula": "Na2Pb3PuS6", "space_group": "C2/m", "property": "relaxed structure and formation energy", "method": {"name": "r²SCAN+rVV10", "program": "dft", "known_error": "On compounds of Pa to Cm in our tests, with or without rVV10, it missed over 50 measured formation enthalpies by 0.07 to 0.08 eV per atom and 147 volumes by 2.2% on average."}, "notes": ["A learned potential took the relaxation's first steps, and DFT finished it. No distortion of lower symmetry was looked for, except any that an order of spins or orbitals brings, so the crystal may be unstable against one.", "The values with spin–orbit coupling rest on a further run, with no atom moved and the spins started along c. All the others leave it out. With Pa to Cm we haven't tested the coupling's effect on the formation energy against measurement, and it can differ much between functionals and between programs.", "The hull is built from a list of measured and predicted phases of these elements, in the same method. Most of those were relaxed by a learned potential and then loosely by DFT, which in a few left the potential's cell as it was.", "In our tests the cohesive energies of Th to Cm missed by up to 1 eV per atom.", "Without spin–orbit coupling, which lowers free atoms of Tl, Pb, Bi and Po, the cohesive energy is too high.", "The density takes Pu's mass number as 244.", "A label such as Pb1 counts that element's sites, in the structure's order.", "The formation energy is relative to bcc Na, fcc Pb, distorted δ-Pu (not its usual form, antiferromagnetic in r²SCAN+rVV10, unlike the real metal) and orthorhombic S₈.", "Our list of phases has no other structure of this formula, so none was compared.", "A partly filled 5f shell has several states in r²SCAN, and a calculation can end in one that is up to 0.1 eV per atom above the lowest, with another gap and another ranking of the magnetic orders.", "The moments on plutonium are the spins alone, without the orbital moment, which opposes the spin and is usually as large or larger. The real moments on plutonium, and their order, may be quite different, or they may vanish. With five 5f electrons plutonium's real moment is about 1 μB at most, and with six it is zero, so a larger spin here doesn't mean a larger real moment.", "Plutonium has no stable isotope, so this crystal is radioactive.", "With spin–orbit coupling a gap in r²SCAN+rVV10 is usually too narrow, so it needn't be nearer the real one than the gap without.", "r²SCAN+rVV10 can choose the wrong magnetic order, or give one to a crystal that really has none."], "structure": {"cell": {"a": 7.119, "b": 12.178, "c": 7.123, "beta": 108.63}, "sites": [["Na", "4g", 0, 0.167, 0], ["Pb", "2c", 0, 0, 0.5], ["Pb", "4h", 0, 0.333, 0.5], ["Pu", "2b", 0, 0.5, 0], ["S", "4i", 0.2682, 0, 0.2451], ["S", "8j", 0.234, 0.3449, 0.2278]], "relaxed_in": "r²SCAN+rVV10", "before_relaxation": {"source": "a calculated one from the Alexandria database", "space_group": "C2/m", "cell": {"a": 7.18, "b": 12.359, "c": 7.192, "beta": 108.87}, "sites": [["Na", "4g", 0, 0.1675, 0], ["Pb", "2c", 0, 0, 0.5], ["Pb", "4h", 0, 0.3349, 0.5], ["Pu", "2b", 0, 0.5, 0], ["S", "4i", 0.2716, 0, 0.2461], ["S", "8j", 0.231, 0.3472, 0.2275]]}}, "values": {"formation_energy_eV_per_atom": -1.167, "energy_above_hull_meV_per_atom": 10, "cohesive_energy_eV_per_atom": 3.98, "band_gap_eV": 0.58, "gap_is_direct": false, "least_direct_gap_eV": 0.66, "density_g_per_cm3": 6.27, "volume_Å3_per_atom": 24.38, "magnetic_order": "antiferromagnetic", "kind_of_order_is_decided_in_this_method": true, "net_moment_μB_per_formula_unit": 0.0, "formation_energy_with_spin_orbit_eV_per_atom": -1.111, "band_gap_with_spin_orbit_eV": 0.46, "dimensions_of_bonding": 3, "is_polar": false, "nearest_neighbours_Å": {"Pu–S": 2.69, "Na–S": 2.86, "Pb–S": 2.87}, "neighbours": {"Na": "6 S (2 at 2.86, 2 at 2.89 and 2 at 2.95 Å) [NaS₆ octahedron, angles 83 to 95°]", "Pb1": "6 S (4 at 2.93 and 2 at 3.03 Å) [PbS₆ octahedron, angles 80 to 100°]", "Pb2": "6 S (2 at 2.87, 2 at 2.94 and 2 at 3.11 Å) [PbS₆ octahedron, angles 83 to 95°]", "Pu": "6 S (4 at 2.69 and 2 at 2.76 Å) [PuS₆ octahedron]", "S1": "1 Pu at 2.76 Å, 3 Pb (2 at 2.87 and 1 at 3.03 Å) and 2 Na at 2.95 Å", "S2": "1 Pu at 2.69 Å, 2 Na at 2.86 and 2.89 Å and 3 Pb (1 at 2.93, 1 at 2.94 and 1 at 3.11 Å)"}, "lowest_mixture_of_other_formulas": [{"formula": "PbS", "space_group": "Fm-3m", "share_of_atoms": 0.5, "formation_energy_eV_per_atom": -0.671, "structure_is_from": "the Materials Project"}, {"formula": "Na2PuS3", "space_group": "C2/m", "share_of_atoms": 0.5, "formation_energy_eV_per_atom": -1.682, "structure_is_by_analogy": true}], "energy_above_that_mixture_meV_per_atom": 10}, "notes_on_the_results": {"notes": ["Through its 6 S, Na shares edges with 3 Na, 6 Pb and 3 Pu, and corners with 6 Pb. Through its 6 S, each Pb shares edges with 4 Na, 6 Pb and 2 Pu, and corners with 4 Na and 2 Pu. Through its 6 S, Pu shares edges with 6 Na and 6 Pb, and corners with 6 Pb.", "Its gap is called direct or indirect in the zone of the magnetic cell, which is twice as large as the crystal's primitive cell and folds its bands. r²SCAN puts the filled 5f levels of plutonium too high and the empty ones too low, so the real gap may be much wider than r²SCAN's.", "Spin–orbit coupling changes the gap by at most a third, and on average narrows the direct gaps by under a third of the least one, so the bands are taken not to be inverted by it."]}, "run_times": {"relaxation_and_ground_state": ["The learned potential PET-OMat, first guess at the structure, which DFT may not use (12 atoms): 9 s on 4 vCPUs (AMD EPYC).", "r²SCAN+rVV10 single point (12 atoms, 32 k-points, spin-polarised): 3.1 min on 4 vCPUs (Intel Xeon).", "r²SCAN+rVV10 single point, 12 runs (spin-polarised): from 31 s (12 atoms, 4×4×4 k-mesh, light settings) to 3.5 min (24 atoms, 80 k-points) on 16 vCPUs (Intel Xeon), summing to 19 min.", "r²SCAN+rVV10 relaxation, 5 runs (spin-polarised): from 2.6 min (12 atoms, 135 k-points, 5 steps) to 6.2 min (24 atoms, 80 k-points, 4 steps) on 16 vCPUs (Intel Xeon), summing to 21 min.", "r²SCAN+rVV10 single point with band energies, 3 runs (24 atoms, spin-polarised): from 84 s (24 k-points, bands at 11 k-points) to 2.9 min (80 k-points, bands at 88 k-points) on 16 vCPUs (Intel Xeon), summing to 6.8 min.", "r²SCAN+rVV10+SOC single point with band energies, 2 runs (24 atoms, 24 k-points): 9.7 min (bands at 11 k-points) and 25 min (with a search for the band edges over many further k-points) on 16 vCPUs.", "Together these used 22 vCPU-hours."]}}